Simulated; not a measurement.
{"formula": "Ca3Ga2P4", "space_group": "C2/c", "property": "point defect", "of": {"defect": "P vacancy", "site": ["P", "8f", 0.1539, 0.088, 0.9382]}, "method": {"name": "DD-RSH-CAM supercell at one k-point, with the atoms held where r²SCAN left them after a search in PBEsol, and corrected for its size", "program": "VASP 6.6.1, with our DFT code for the band gap and the permittivities, and pydefect 0.10.1 for the correction", "known_error": "Seven anion vacancies' levels were 0.2 eV from measured ones on average."}, "notes": ["Only the nearest neighbours are listed, so longer bonds may be left out.", "The remaining notes are on the crystal's structure and ground state.", "The gap in r²SCAN is typically 20 to 30% too narrow, by our tests."], "caution": "Some of these results are doubtful; see the notes after them.", "values": {"host_band_gap_eV": 1.83, "stable_charges": [1, 0, -1, -3], "further_charges_may_be_stable": true, "transition_levels": [{"charges": "+1/0", "above_valence_band_eV": 0.93, "below_conduction_band_eV": 0.9}, {"charges": "0/-1", "above_valence_band_eV": 1.01, "below_conduction_band_eV": 0.82}, {"charges": "-1/-3", "above_valence_band_eV": 1.79, "below_conduction_band_eV": 0.05}]}, "structure": {"cell": {"a": 12.619, "b": 9.851, "c": 6.454, "beta": 91.02}, "sites": [["Ca", "4e", 0, 0.1004, 0.25], ["Ca", "8f", 0.1215, 0.3728, 0.9759], ["Ga", "8f", 0.2026, 0.1213, 0.5918], ["P", "8f", 0.1141, 0.3279, 0.4785], ["P", "8f", 0.1539, 0.088, 0.9382]], "relaxed_in": "r²SCAN", "starting_structure": "a calculated one from the Materials Project"}, "ground_state": {"method": "r²SCAN", "program": "our DFT code", "energy_above_hull_meV_per_atom": 0, "magnetic_order": "none"}, "notes_on_the_results": {"notes": ["Charges from +3 to −3 were calculated, in a supercell of 54 atoms whose images lie 9.9 Å apart. There, at one mean-value k-point, away from Γ, VASP relaxed 18 defect structures with PBEsol, and then, with r²SCAN, the best at each charge that the defect held. A relaxation stops, often at its first step in the second functional, once it is predicted to gain under 4 meV more in the first or 8 meV in the second, and that gain is counted. One that runs out of steps may have up to 50 meV left. The size correction (after Kumagai and Oba) uses a static permittivity of 15 to 24 by axis. Of two sites it is on the one that is lowest at a charge of +3, by 0.12 eV in PBEsol. Its other charges were started only there, and on another site its levels may differ.", "VASP then ran DD-RSH-CAM on seven of the defect's structures and on the perfect cell, with the atoms held. Those are the states that were stable in r²SCAN or might become so, and the hybrid hasn't tested any other charge. The valence-band top is the perfect cell's highest level, moved by r²SCAN's step from its k-point to the true top, and the gap of 1.8 eV is DD-RSH-CAM's by our DFT code. DD-RSH-CAM's share of exact exchange falls from 100% at short range to 12% at long range, which is the inverse of the crystal's electronic permittivity, and is half way between at 0.4 Å.", "As the Fermi level rises through the gap, the defect's charge goes from +1 to 0, then −1, then −3. (+1/0) lies 0.93 eV above the valence-band top and 0.90 eV below the conduction-band bottom. (0/−1) lies 1.01 eV above the valence-band top and 0.82 eV below the conduction-band bottom. (−1/−3) lies 1.79 eV above the valence-band top and 0.05 eV below the conduction-band bottom. It takes more than one electron at once, but there the charge −2 lies 0.03 eV higher, so near that a negative U isn't shown.", "Counting from the valence-band top, the study from r²SCAN's energies, in HSE06's gap of 1.7 eV, has (+1/0) at 0.73 eV; (0/−1) at 0.85 eV; (−1/−3) at 1.61 eV. That puts (+1/0) 0.95 eV, (0/−1) 0.83 eV and (−1/−3) 0.07 eV below HSE06's conduction-band bottom.", "At a charge of +1, its 2 nearest Ga (at first 2.36 Å away) move about 0.35 Å inwards, and its 2 nearest Ca (at first 2.83 Å away) move about 0.1 Å outwards. At a charge of 0, with one unpaired electron and 50% of the atoms' spin on two Ga, its 2 nearest Ga (at first 2.36 Å away) move about 0.3 Å inwards, and its 2 nearest Ca (at first 2.83 Å away) move by under 0.05 Å on average. At a charge of −1, its 2 nearest Ga (at first 2.36 Å away) move about 0.3 Å inwards, and its 2 nearest Ca (at first 2.83 Å away) move about 0.05 Å inwards. At a charge of −3, one Ga atom nearby moves 1.4 Å towards the site, and then has 1 P at 2.50 Å, 1 Ga at 2.59 Å and 3 Ca at 2.96 to 3.02 Å.", "That near the conduction-band bottom, and at so high a charge, (−1/−3) may not lie in the gap at all, given the error of the correction for the cell's size.", "The study in r²SCAN has these doubts, which the hybrid hasn't tested. With the Fermi level at the conduction-band bottom, Ga on P's site and a distant vacancy of Ga together cost 1.2 eV less, so there this vacancy may turn into such a pair.", "The charge 0 is stable by only 0.04 eV, which is within this method's error, so it may not be stable at all."]}, "run_times": {"this_property": ["Our DFT code, r²SCAN DFPT permittivity and Born charges with their ground state (18 atoms, 72 k-points, further k-points of its own for the field's response): 2.0 min on 16 vCPUs (AMD EPYC).", "Our DFT code, RPA@r²SCAN dielectric matrix at one q-point with its ground state (18 atoms, 2 k-points, 1,673 empty bands, 150 eV screening cutoff): 2.0 min on 16 vCPUs (Intel Xeon).", "Our DFT code, DD-RSH-CAM single point (18 atoms, 50 k-points): 2.3 min on 32 vCPUs (AMD EPYC).", "Our DFT code, DD-RSH-CAM's screened stand-in single point with band energies (18 atoms, 50 k-points, bands at 3 k-points): 3.2 min on 32 vCPUs (AMD EPYC).", "Our DFT code, r²SCAN single point (18 atoms, 24 k-points): 9 s on 4 vCPUs (AMD EPYC).", "Our DFT code, HSE06 single point with band energies (18 atoms, 50 k-points, bands at 3 k-points): 3.1 min on 32 vCPUs (AMD EPYC).", "Our DFT code, r²SCAN single point with band energies (18 atoms, 50 k-points, bands at 4 k-points): 15 s on 4 vCPUs (AMD EPYC).", "Our DFT code, r²SCAN DFPT Γ-point phonons, permittivity and Born charges with their ground state (18 atoms, 72 k-points, further k-points of its own for the field's response): 3.2 min on 16 vCPUs (AMD EPYC).", "pydefect, finite-size charge corrections, 27 runs: 2 to 3 s each on 4 vCPUs, summing to 56 s.", "Its runs, timed or not, include those on the perfect crystal, and the semilocal search for the defect's structures."]}}